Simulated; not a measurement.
{"property": "hyperfine couplings of a paramagnetic defect, as ESR and ENDOR would see them", "host": "wurtzite GaN", "formula": "GaN", "defect": "Fe on a site of Ga next to an interstitial Li", "symbol": "Fe_Ga–Li_i", "charge": 0, "spin_S": "2", "method": "Every coupling is calculated by DFT, and not measured, in the plane-wave PAW program VASP 6.6.1 (a patched build), with the tensors as in Szász, Hornos, Marsman and Gali (Phys. Rev. B 88, 075202). Each is under its method's name: the screened hybrid HSE06; DD-PBE0, an unscreened hybrid with a share of 1/ε∞ = 0.184 of exact exchange (with ε∞ from r²SCAN in our DFT code); the meta-GGA r²SCAN; or the GGA PBEsol. With less exact exchange a trapped carrier tends to spread further. The cell has 156 sites, on r²SCAN's lattice from our DFT code, with one mean-value k-point, a cutoff of 435 eV and the PAW files Fe_pv, Ga_d_GW, Li_sv_GW and N. The starting structure and the spin came from an earlier search over sites, shapes and spins, in r²SCAN and HSE06 in our DFT code. HSE06 relaxed it at that spin, aiming at forces under 0.05 eV/Å. Each method was then made self-consistent at that one structure and spin, from HSE06's orbitals. To show the one k-point's error, which is probably smaller in the hybrids, PBEsol was also run on a 2×2×2 Monkhorst–Pack mesh. The contact term includes VASP's perturbative term for the core's polarisation at Fe and N, which VASP finds with a GGA's potential in every method. It leaves out the frozen core's polarisation at Ga. No zero-field splitting is given, since this method can't give one for spins on heavier atoms or on separate anions. The calculation is scalar-relativistic, with no spin–orbit coupling, and so has no g shift and no orbital term. It has no vibrations either. Nuclear spins, moments and abundances are from EasySpin's table, after Stone (IAEA INDC(NDS)-0658 and 0650).", "lab_check": "For transition-metal guests' own nuclei, the method missed its check against 28 measured couplings: HSE06's median error in a coupling's size was 39%, with 8 within 30%. DD-PBE0's was 39%, r²SCAN's 51% and PBEsol's 48%. Even the 16 d³ and d⁵ ions of V to Fe, which have little orbital moment, were all too small in size in HSE06, by 30 to 57%. The 5 d⁷ and d⁸ ions of Co, Ni and Cu, whose orbital term is left out, were all too large, by 15 to 216%. For nuclei other than transition-metal guests' own, the method passed its check against 73 measured couplings of 45 centres: HSE06's median error in a coupling's size was 7%, with 65 within 30%. DD-PBE0's was 7%, r²SCAN's 10% and PBEsol's 19%. HSE06's median error in 16 measured quadrupole couplings' sizes was 8%, and 58 of 71 centres had the point group of their source's model. Signs weren't checked, and many of the measured values were read from abstracts or from others' tables. Another 8 measured centres have no finished calculation.", "known_error": "In tests in HSE06 on a few centres, the largest coupling of the atom with the most spin changed by up to 7% in a cell twice as large (5 centres, in SiC, AlN, Si₃N₄ and HfO₂), by up to 3% with a higher cutoff and finer grids (9 centres), and by under 1% when relaxed further (10). In the first two of those tests, weaker couplings changed by up to 11% and 6%. All of those were at the Γ point. For five more centres in smaller cells of InGaZnO₄, In₂O₃ and ZnO, three of them at a mean-value point, the higher cutoff and finer grids changed none by over 4%. In narrower gaps the spin reaches further, and the errors are larger: for Se⁺ in Si, in PBEsol, 512 sites on a mesh changed the nearest Si's coupling by about 20%, and a weaker one by over a factor of two. Each PAW file was tested on a few small radicals or free ions, against all-electron X2C in PySCF in the same functional, with the coupling's operator by our own code. Each isotope below has VASP's error in a for the worst test with s-like spin, and for the worst with pure p or d spin, whose a comes from polarisation alone, where there was such a test. Those errors are percentages of the all-electron HSE06 value, and a positive one lies on the side away from zero. With p or d spin, much of r²SCAN's and PBEsol's difference from HSE06 in a is this error in the core's treatment, so b and the atoms' spins compare the functionals more fairly. The field gradients weren't tested in that way. Quadrupole couplings of B, Zn, Ga, Ge and In may be somewhat off. Searching 61 defects again, with three times the random moves, found a lower state at 7 of their 183 stable charges (4%).", "definitions": "Couplings are for H = S·A·I, with the state's whole spin S, and include the sign of the isotope's magnetic moment. The isotropic part a is the contact term. The axial part b is half of the dipolar principal value of largest size, so an axial tensor has a + 2b along its axis and a − b across it. At g = 2, 28.0 MHz splits a line by 1 mT. Vzz is the electric field gradient's principal value of largest size, and η is |Vxx − Vyy|/|Vzz|. In the methods other than HSE06, b and Vzz are from the principal values whose axes lie nearest to HSE06's. An atom's spin is the net spin, in electrons, of all the space that is nearer to it than to any other atom, so a vacancy's is shared among its neighbours. The parts by angular momentum are those within its PAW sphere, which misses much of a diffuse orbital and can take in some of a neighbour's. Places are in Å from the defect's middle. They and the axes are in the Cartesian frame of the primitive cell below. A small v is a vacancy.", "notes": ["Spin lies in the d shell of Fe. Except in high-spin d⁵ and octahedral d³, the missing orbital term can change its couplings by up to a factor of three, or even their sign.", "The quadrupole coupling of Li may be somewhat too large. "], "structure_in_HSE06": {"in_words": "One Fe lies on a 4-fold site of Ga, with 4 N at 1.97 to 2.15 Å and 1 Li at 2.33 Å. One Li lies between the sites, with 3 N at 1.89 to 1.98 Å, 1 Fe at 2.33 Å and 5 Ga at 2.34 to 2.45 Å. Those two atoms are 2.33 Å apart.", "atoms_as_element_x_y_z_spin": ["Fe -0.82 -0.47 0.68 3.63", "Li 0.82 0.47 -0.68 0.00", "N 0.99 -1.32 -0.12 0.05", "N -0.65 1.52 -0.12 0.05", "N -2.37 -1.37 -0.13 0.08", "N -0.67 -0.39 2.65 0.07", "N 2.46 1.42 -0.09 0.00", "Ga -0.74 1.51 -2.09 0.00", "Ga 0.93 -1.40 -2.09 0.00", "Ga 2.57 -0.46 0.61 0.00", "Ga 0.89 2.45 0.61 0.00", "Ga 2.55 1.47 -2.09 0.00", "N -0.66 -0.38 -2.65 0.00"]}, "spin_on_all_atoms_by_element": {"HSE06": {"Fe": 3.63, "Ga": 0.07, "Li": 0.0, "N": 0.3}, "DD-PBE0": {"Fe": 3.58, "Ga": 0.08, "Li": 0.0, "N": 0.34}, "r²SCAN": {"Fe": 3.52, "Ga": 0.08, "Li": 0.0, "N": 0.4}, "PBEsol": {"Fe": 3.39, "Ga": 0.12, "Li": 0.0, "N": 0.49}, "PBEsol on the mesh": {"Fe": 3.39, "Ga": 0.12, "Li": 0.0, "N": 0.49}}, "isotopes": {"⁵⁷Fe": {"I": "1/2", "γ/2π_MHz/T": 1.379, "natural_abundance_percent": 2.119, "tests_on_radicals": {"with pure d spin": {"all_electron_a_in_HSE06_MHz": -40.0, "VASP's_error_percent": {"HSE06": -3, "r²SCAN": 23, "PBEsol": 2}}}}, "⁷Li": {"I": "3/2", "γ/2π_MHz/T": 16.548, "Q_barn": -0.04, "natural_abundance_percent": 92.41, "tests_on_radicals": {"with s-like spin": {"all_electron_a_in_HSE06_MHz": 385, "VASP's_error_percent": {"HSE06": -5, "r²SCAN": -7, "PBEsol": -4}}}}, "⁶⁹Ga": {"I": "3/2", "γ/2π_MHz/T": 10.248, "Q_barn": 0.171, "natural_abundance_percent": 60.108, "tests_on_radicals": {"with s-like spin": {"all_electron_a_in_HSE06_MHz": 1783, "VASP's_error_percent": {"HSE06": -1, "r²SCAN": -3, "PBEsol": 0}}, "with pure p spin": {"all_electron_a_in_HSE06_MHz": -310, "VASP's_error_percent": {"HSE06": 22, "r²SCAN": 31, "PBEsol": 5}}, "VASP's_error_in_b_in_HSE06_percent": -2}}, "¹⁴N": {"I": "1", "γ/2π_MHz/T": 3.078, "Q_barn": 0.02044, "natural_abundance_percent": 99.632, "tests_on_radicals": {"with s-like spin": {"all_electron_a_in_HSE06_MHz": 127, "VASP's_error_percent": {"HSE06": 2, "r²SCAN": 13, "PBEsol": 5}}, "with pure p spin": {"all_electron_a_in_HSE06_MHz": 26.2, "VASP's_error_percent": {"HSE06": 6, "r²SCAN": 67, "PBEsol": 22}}, "VASP's_error_in_b_in_HSE06_percent": 3}}}, "about_the_shells": "No symmetry was imposed on the runs. The approximate point group has those of the crystal's operations that keep the nearby atoms within 0.07 Å (0.2 Å in a flexible network, if its bonds match), and the main spins and their couplings within 15%, in HSE06 or on a mesh if one was run. Spins and tensors are averaged over it, since the supercell and its k-point often have less symmetry than the defect. Where they split like nuclei by more than that, the group found is too low. A shell is the nuclei of one element that lie about as far from the defect's middle and whose principal values match within about 5% of the largest, by symmetry or by chance. Its values are their mean, and its place, neighbours and axis are those of one of them. Only the defect's own atoms, those with the most spin and the most strongly coupled are given, and none that lies nearly as close to the defect's image in the next cell. The values are for one frozen structure, whose spin can be gathered on fewer atoms than ESR finds. A real centre that hops or tunnels between like distortions shows their average, and one on another of the host's sites may differ.", "approximate_point_group": "Cs", "shells": [{"nucleus": "⁵⁷Fe", "count": 1, "role": "the defect's own and the one with the most spin in HSE06", "place_Å": "-0.82 -0.47 0.68", "neighbours": "4 N at 1.97 to 2.15 Å and 1 Li at 2.33 Å", "spin_on_each_atom": {"HSE06": 3.626, "DD-PBE0": 3.58, "r²SCAN": 3.523, "PBEsol": 3.388, "PBEsol on the mesh": 3.386}, "spin_in_its_sphere_in_HSE06": {"s": 0.027, "p": 0.063, "d": 3.432}, "isotropic_a_MHz": {"HSE06": -11.6, "DD-PBE0": -10.9, "r²SCAN": -7.4, "PBEsol": -8.4, "PBEsol on the mesh": -8.37}, "core's_part_of_a_in_HSE06_MHz": -29.3, "axial_b_MHz": {"HSE06": 5.78, "DD-PBE0": 5.66, "r²SCAN": 5.27, "PBEsol": 5.08, "PBEsol on the mesh": 5.09}, "principal_values_in_HSE06_MHz": [-19.1, -15.6, -0.02], "axis_of_b_in_HSE06": "0.49 0.28 0.82"}, {"nucleus": "⁷Li", "count": 1, "role": "the defect's own", "place_Å": "0.82 0.47 -0.68", "from_the_nearest_atom_with_the_most_spin_Å": 2.33, "neighbours": "3 N at 1.89 to 1.98 Å, 1 Fe at 2.33 Å and 5 Ga at 2.34 to 2.45 Å", "spin_on_each_atom": {"HSE06": -0.001, "DD-PBE0": 0.0, "r²SCAN": -0.003, "PBEsol": 0.001, "PBEsol on the mesh": 0.001}, "spin_in_its_sphere_in_HSE06": {"p": -0.001}, "isotropic_a_MHz": {"HSE06": -0.55, "DD-PBE0": -0.54, "PBEsol": -0.4, "PBEsol on the mesh": -0.41}, "axial_b_MHz": {"HSE06": 2.05, "DD-PBE0": 2.02, "r²SCAN": 1.98, "PBEsol": 1.9, "PBEsol on the mesh": 1.9}, "principal_values_in_HSE06_MHz": [3.55, -2.7, -2.51], "axis_of_b_in_HSE06": "0.70 0.41 -0.58", "quadrupole_coupling_eQVzz/h_MHz": {"HSE06": -0.28, "DD-PBE0": -0.28, "r²SCAN": -0.28, "PBEsol": -0.26, "PBEsol on the mesh": -0.26}, "η_in_HSE06": 0.16}, {"nucleus": "⁶⁹Ga", "count": 2, "place_Å": "0.91 -1.31 3.18", "from_the_nearest_atom_with_the_most_spin_Å": 3.15, "neighbours": "4 N at 1.91 to 1.96 Å", "spin_on_each_atom": {"HSE06": 0.007, "DD-PBE0": 0.008, "r²SCAN": 0.009, "PBEsol": 0.011, "PBEsol on the mesh": 0.011}, "spin_in_its_sphere_in_HSE06": {"s": 0.002, "p": 0.004, "d": 0.002}, "isotropic_a_MHz": {"HSE06": 10.3, "DD-PBE0": 11.1, "r²SCAN": 12.5, "PBEsol": 14.3, "PBEsol on the mesh": 14.4}, "axial_b_MHz": {"HSE06": 0.95, "DD-PBE0": 0.99, "r²SCAN": 1.03, "PBEsol": 1.21, "PBEsol on the mesh": 1.2}, "principal_values_in_HSE06_MHz": [12.2, 9.77, 8.99], "axis_of_b_in_HSE06": "0.80 -0.43 0.42", "quadrupole_coupling_eQVzz/h_MHz": {"HSE06": -8.63, "DD-PBE0": -8.41, "r²SCAN": -7.99, "PBEsol": -7.47, "PBEsol on the mesh": -7.53}, "η_in_HSE06": 0.28}, {"nucleus": "⁶⁹Ga", "count": 2, "place_Å": "-2.29 -3.16 0.55", "from_the_nearest_atom_with_the_most_spin_Å": 3.06, "neighbours": "4 N at 1.91 to 1.96 Å", "spin_on_each_atom": {"HSE06": 0.009, "DD-PBE0": 0.01, "r²SCAN": 0.01, "PBEsol": 0.014, "PBEsol on the mesh": 0.014}, "spin_in_its_sphere_in_HSE06": {"s": 0.002, "p": 0.003, "d": 0.003}, "isotropic_a_MHz": {"HSE06": 9.43, "DD-PBE0": 10.2, "r²SCAN": 10.5, "PBEsol": 12.6, "PBEsol on the mesh": 12.5}, "axial_b_MHz": {"HSE06": 0.72, "DD-PBE0": 0.76, "r²SCAN": 0.76, "PBEsol": 0.9, "PBEsol on the mesh": 0.9}, "principal_values_in_HSE06_MHz": [10.9, 9.2, 8.21], "axis_of_b_in_HSE06": "0.13 0.96 -0.25", "quadrupole_coupling_eQVzz/h_MHz": {"HSE06": -8.0, "DD-PBE0": -7.78, "r²SCAN": -7.32, "PBEsol": -6.79, "PBEsol on the mesh": -6.81}, "η_in_HSE06": 0.62}, {"nucleus": "⁶⁹Ga", "count": 1, "place_Å": "-2.28 -1.31 -2.04", "from_the_nearest_atom_with_the_most_spin_Å": 3.19, "neighbours": "4 N at 1.91 to 1.97 Å", "spin_on_each_atom": {"HSE06": 0.007, "DD-PBE0": 0.007, "r²SCAN": 0.008, "PBEsol": 0.01, "PBEsol on the mesh": 0.01}, "spin_in_its_sphere_in_HSE06": {"s": 0.002, "p": 0.003, "d": 0.002}, "isotropic_a_MHz": {"HSE06": 9.18, "DD-PBE0": 10.0, "r²SCAN": 11.5, "PBEsol": 13.7, "PBEsol on the mesh": 13.7}, "axial_b_MHz": {"HSE06": 0.82, "DD-PBE0": 0.85, "r²SCAN": 0.89, "PBEsol": 0.98, "PBEsol on the mesh": 0.97}, "principal_values_in_HSE06_MHz": [10.8, 8.7, 8.02], "axis_of_b_in_HSE06": "0.16 0.09 0.98", "quadrupole_coupling_eQVzz/h_MHz": {"HSE06": -7.61, "DD-PBE0": -7.46, "r²SCAN": -6.92, "PBEsol": -6.87, "PBEsol on the mesh": -6.81}, "η_in_HSE06": 0.34}, {"nucleus": "⁶⁹Ga", "count": 1, "place_Å": "-2.27 -1.31 3.17", "from_the_nearest_atom_with_the_most_spin_Å": 3.01, "neighbours": "4 N at 1.92 to 1.95 Å", "spin_on_each_atom": {"HSE06": 0.008, "DD-PBE0": 0.008, "r²SCAN": 0.009, "PBEsol": 0.011, "PBEsol on the mesh": 0.011}, "spin_in_its_sphere_in_HSE06": {"s": 0.002, "p": 0.003, "d": 0.003}, "isotropic_a_MHz": {"HSE06": 8.17, "DD-PBE0": 8.84, "r²SCAN": 9.63, "PBEsol": 11.2, "PBEsol on the mesh": 11.2}, "axial_b_MHz": {"HSE06": 0.77, "DD-PBE0": 0.8, "r²SCAN": 0.81, "PBEsol": 0.91, "PBEsol on the mesh": 0.9}, "principal_values_in_HSE06_MHz": [9.71, 7.88, 6.93], "axis_of_b_in_HSE06": "0.73 0.42 -0.54", "quadrupole_coupling_eQVzz/h_MHz": {"HSE06": -7.03, "DD-PBE0": -6.85, "r²SCAN": -6.43, "PBEsol": -6.15, "PBEsol on the mesh": -6.14}, "η_in_HSE06": 0.03}, {"nucleus": "⁶⁹Ga", "count": 2, "place_Å": "2.57 -0.46 0.61", "from_the_nearest_atom_with_the_most_spin_Å": 3.39, "neighbours": "4 N at 1.92 to 2.00 Å and 1 Li at 2.36 Å", "spin_on_each_atom": {"HSE06": 0.004, "DD-PBE0": 0.005, "r²SCAN": 0.005, "PBEsol": 0.006, "PBEsol on the mesh": 0.007}, "spin_in_its_sphere_in_HSE06": {"s": 0.001, "p": 0.001, "d": 0.002}, "isotropic_a_MHz": {"HSE06": 5.45, "DD-PBE0": 6.01, "r²SCAN": 5.92, "PBEsol": 7.32, "PBEsol on the mesh": 7.68}, "axial_b_MHz": {"HSE06": 0.55, "DD-PBE0": 0.56, "r²SCAN": 0.57, "PBEsol": 0.65, "PBEsol on the mesh": 0.65}, "principal_values_in_HSE06_MHz": [6.54, 5.28, 4.54], "axis_of_b_in_HSE06": "0.95 0.31 0.10", "quadrupole_coupling_eQVzz/h_MHz": {"HSE06": 17.8, "DD-PBE0": 17.6, "r²SCAN": 17.3, "PBEsol": 17.1, "PBEsol on the mesh": 17.1}, "η_in_HSE06": 0.21}, {"nucleus": "¹⁴N", "count": 2, "place_Å": "0.99 -1.32 -0.12", "from_the_nearest_atom_with_the_most_spin_Å": 2.15, "neighbours": "1 Li at 1.89 Å, 3 Ga at 1.93 to 1.97 Å and 1 Fe at 2.15 Å", "spin_on_each_atom": {"HSE06": 0.048, "DD-PBE0": 0.053, "r²SCAN": 0.062, "PBEsol": 0.076, "PBEsol on the mesh": 0.076}, "spin_in_its_sphere_in_HSE06": {"s": 0.005, "p": 0.024}, "isotropic_a_MHz": {"HSE06": 3.58, "DD-PBE0": 3.68, "r²SCAN": 4.62, "PBEsol": 3.88, "PBEsol on the mesh": 3.89}, "core's_part_of_a_in_HSE06_MHz": -0.43, "axial_b_MHz": {"HSE06": 0.66, "DD-PBE0": 0.69, "r²SCAN": 0.76, "PBEsol": 0.82, "PBEsol on the mesh": 0.82}, "principal_values_in_HSE06_MHz": [4.89, 3.15, 2.69], "axis_of_b_in_HSE06": "0.84 -0.41 -0.36", "quadrupole_coupling_eQVzz/h_MHz": {"HSE06": -1.15, "DD-PBE0": -1.12, "r²SCAN": -1.07, "PBEsol": -0.93, "PBEsol on the mesh": -0.94}, "η_in_HSE06": 0.69}], "agreement_between_methods": {"about": "Each is against HSE06. The overlap is 1 − Σ|s − s′|/Σ(|s| + |s′|) over all atoms, and is 1 where their spins are the same. The counts and the mean are over the shells above that have a principal value of 5 MHz or more in HSE06, and the mean is of the changes' sizes, in the principal value whose axis lies nearest to that of HSE06's largest.", "DD-PBE0": {"overlap_of_the_atoms'_spins": 0.99, "shells_with_the_same_sign_of_a": "6 of 6", "same_strongest_shell": true, "mean_change_in_the_largest_principal_value_percent": 7}, "r²SCAN": {"overlap_of_the_atoms'_spins": 0.97, "shells_with_the_same_sign_of_a": "6 of 6", "same_strongest_shell": false, "mean_change_in_the_largest_principal_value_percent": 17}, "PBEsol": {"overlap_of_the_atoms'_spins": 0.94, "shells_with_the_same_sign_of_a": "6 of 6", "same_strongest_shell": false, "mean_change_in_the_largest_principal_value_percent": 33}}, "host_crystal": {"space_group": "P6_3mc", "primitive_cell_Å": ["3.1839 0.0000 0.0000", "-1.5920 2.7574 0.0000", "0.0000 0.0000 5.1846"], "supercell_matrix": [[3, -1, 1], [-2, -3, 2], [1, -2, -2]], "nearest_image_Å": 12.6}, "run_times": ["a rough start in PBEsol or PBEsol+U, an HSE06 relaxation, and the couplings in HSE06 and then in the three other methods, and in PBEsol on a mesh, in VASP (157 atoms): 16,336 s on 32 vCPUs (AMD EPYC)."]}